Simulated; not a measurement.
{"material": "amorphous Si₇₇B₁₈C₅ at 2.479 g/cm³", "nominal_atomic_percent": {"B": 18.0, "C": 5.0, "Si": 77.0}, "how_its_cells_were_made": "Learned potentials (NEPs) cooled 6 melts of about 100 atoms (starting temperature 2500 to 2700 K) at 5.6 to 23 K/ps, at the stated density. Of several coolings of each, the amorphous one of lowest energy was annealed by the learned potential PET-MAD. The amorphous ones were 6 from NEP89. VASP, in r²SCAN+rVV10 without spin, then relaxed each glass's atoms at 0 K. Springs hindered gas molecules from forming while it was hot. The density is an input. So fast a quench leaves far more dangling bonds than a real film has, and the composition may really crystallise or unmix.", "cell": "Number 4 of 6. One cell's values scatter about the glass's.", "atoms_in_the_cell": {"B": 18, "C": 5, "Si": 77}, "structure": {"method": "A learned potential's quench, last relaxed in r²SCAN+rVV10 by our DFT code.", "cubic_cell_side_angstrom": 11.742, "positions_angstrom": {"B": [[5.44, 8.7, 0.6], [1.17, 6.02, 0.06], [1.25, 4.52, 11.01], [6.43, 11.69, 3.26], [8.25, 7.65, 0.05], [0.58, 9.01, 10.7], [6.99, 8.96, 7.88], [4.61, 6.96, 5.14], [3.92, 7.12, 6.76], [4.93, 10.85, 3.42], [11.17, 9.29, 9.5], [2.41, 3.42, 10.32], [11.36, 8.26, 0.17], [2.54, 6.96, 0.65], [7.79, 10.62, 2.68], [8.35, 10.57, 1.04], [6.41, 1.52, 4.01], [8.89, 2.54, 8.17]], "C": [[2.29, 7.3, 6.93], [9.69, 9.65, 9.99], [11.52, 8.99, 7.98], [8.46, 6.94, 10.45], [11.49, 6.76, 0.42]], "Si": [[9.44, 6.09, 7.26], [7.04, 0.26, 1.27], [6.3, 2.11, 10.62], [10.3, 6.5, 10.51], [6.68, 5.06, 1.78], [2.26, 2.44, 6.64], [2.51, 4.09, 8.42], [11.16, 5.57, 5.72], [5.29, 0.04, 10.91], [11.16, 7.13, 8.42], [9.71, 0.34, 0.45], [4.99, 0.37, 6.98], [5.26, 8.72, 4.38], [5.04, 8.49, 7.77], [0.11, 11.63, 1.47], [6.82, 7.39, 1.41], [3.82, 0.11, 9.08], [9.16, 1.95, 6.33], [8.82, 11.39, 6.11], [8.11, 4.31, 8.07], [8.02, 2.66, 4.38], [6.15, 4.26, 6.77], [4.73, 2.21, 3.07], [2.1, 1.43, 10.2], [3.2, 11.71, 0.27], [0.09, 0.71, 9.17], [5.41, 2.28, 5.62], [1.62, 6.36, 8.43], [1.43, 6.77, 5.34], [1.96, 10.37, 5.46], [1.11, 8.67, 3.95], [9.54, 9.2, 0.15], [0.35, 3.98, 7.21], [3.3, 3.45, 4.75], [5.16, 5.66, 10.07], [7.73, 4.9, 3.86], [1.96, 3.31, 2.68], [11.53, 2.1, 5.92], [10.74, 2.76, 8.76], [0.17, 2.17, 3.7], [3.34, 9.55, 9.01], [6.44, 6.16, 5.4], [8.06, 8.77, 9.63], [10.78, 9.58, 4.39], [9.71, 1.82, 3.06], [4.37, 3.59, 10.86], [11.14, 4.34, 10.31], [1.42, 10.14, 0.29], [7.32, 8.75, 3.24], [7.49, 5.37, 10.08], [1.64, 8.98, 7.46], [9.27, 11.3, 3.79], [7.91, 1.05, 9.06], [2.08, 7.73, 10.37], [10.74, 10.11, 6.65], [10.96, 5.61, 1.75], [7.92, 7.68, 6.52], [0.54, 0.15, 6.89], [9.55, 2.6, 0.81], [9.87, 5.9, 3.78], [1.49, 1.77, 0.94], [9.09, 8.01, 4.5], [3.43, 0.26, 2.63], [3.28, 5.78, 4.25], [4.26, 10.66, 5.33], [4.44, 5.44, 7.83], [11.65, 3.61, 0.78], [9.76, 11.53, 9.95], [4.66, 3.96, 1.45], [4.31, 7.42, 11.37], [7.65, 3.73, 0.07], [2.21, 8.58, 1.87], [2.9, 5.42, 1.95], [7.04, 11.05, 7.57], [4.36, 9.37, 2.14], [1.23, 0.08, 3.53], [6.72, 9.93, 11.39]]}}, "density": {"method": "It's an input.", "g_per_cm3": 2.48}, "pressure": {"method": "The static pressure at that density, in r²SCAN+rVV10 by our DFT code.", "known_error": "It was within 1.5 GPa of VASP's in 19 films. It depends on the quench, and isn't a prediction of a deposited film's stress.", "gpa": 0.6}, "thermal_conductivity": {"method": "Calculated by the harmonic theory of Allen and Feldman, in r²SCAN+rVV10 without spin, by our plane-wave PAW DFT code. That relaxed the cell's atoms again at its volume, to 0.003 eV/Å, and found its force constants by perturbation theory, at 500 eV and the k-point (¼, ¼, ¼). They were interpolated to 4×4×4 wavevectors. The long-ranged forces of the Born charges are left out in this cell, where the filled and empty levels at that k-point, which may be a defect's, lie within 0.5 eV, and the levels there are smeared by 0.05 eV. A mode's diffusivity sums its couplings to the others by the heat flux, and we gave that sum's delta function a Gaussian's standard deviation of 1.2 meV, which is four spacings of the lower half of the modes. The modes have Bose–Einstein statistics, and the structure is frozen at every temperature. Anharmonicity, the long free paths of sound waves, any electrons' heat and a film's interfaces are left out.", "known_error": "It failed its check, and can read far too low. For 17 films of silicon nitride, silicon and carbon at room temperature, it gave a median 0.7 of the measured value, and 0.4 to 1.0 for eight in ten. It told them apart no better than one constant does. Hydrogenated silicon came out at a third of the measured value, and a bulk diamond-like carbon at under a tenth. Three carbon films read 0.8 to 1.5 at room temperature, and 0.4 to 0.9 at 100 K.", "cautions": ["Some of these results are doubtful; see the notes after them."], "at_300_k_w_per_m_k": 0.726, "along_x_y_and_z_at_300_k_w_per_m_k": [0.769, 0.707, 0.7], "by_temperature_w_per_m_k": {"100 K": 0.424, "150 K": 0.565, "200 K": 0.646, "250 K": 0.695, "300 K": 0.726, "400 K": 0.76, "500 K": 0.777, "600 K": 0.786}, "notes_on_the_results": {"cautions": ["In this cell, halving or doubling the Gaussian changes the value at 100 K by 15%."]}}, "run_times": ["r²SCAN+rVV10 relaxation, perturbation theory and Allen–Feldman sums in our DFT code (100 atoms): 568 s on 16 vCPUs (AMD EPYC)."]}